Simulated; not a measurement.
{"formula": "V5Si3B", "space_group": "P6_3/mcm", "property": "relaxed structure and formation energy", "method": {"name": "r²SCAN", "program": "dft", "known_error": "On alloys and other crystals with few anions or none in our tests, it missed measured formation enthalpies by 0.05 eV per atom and volumes by 1.5% on average. Its competing phases and elements may have used any of our builds. Put on one zero, their energies agreed within 0.13 meV per atom in nine of ten, but about one magnetic run in fifty ended in another state."}, "notes": ["A learned potential took the relaxation's first steps, and DFT finished it. No distortion of lower symmetry was looked for, except any that an order of spins or orbitals brings, so the crystal may be unstable against one.", "The hull is built from a list of measured and predicted phases of these elements, in the same method. Most of those were relaxed by a learned potential and then loosely by DFT, which in a few left the potential's cell as it was.", "In our tests the cohesive energies of 22 transition metals missed by 0.4 eV per atom on average, and a compound carries its elements' errors in proportion.", "The states at the Fermi level are averaged over about 0.1 eV.", "A label such as V1 counts that element's sites, in the structure's order.", "The formation energy is relative to bcc V, diamond Si and α-rhombohedral B.", "Our list of phases has no other structure of this formula, so none was compared.", "The relaxed crystal is itself among the listed phases, one from the Materials Project."], "values": {"formation_energy_eV_per_atom": -0.684, "energy_above_hull_meV_per_atom": 1, "cohesive_energy_eV_per_atom": 5.52, "band_gap_eV": 0.0, "states_at_fermi_level_per_eV_per_atom": 0.56, "unenhanced_sommerfeld_coefficient_mJ_per_K2_per_mol_of_atoms": 1.33, "density_g_per_cm3": 5.43, "volume_Å3_per_atom": 11.89, "magnetic_order": "none", "dimensions_of_bonding": 3, "is_polar": false, "nearest_neighbours_Å": {"V–B": 2.14, "V–V": 2.4, "V–Si": 2.49}, "neighbours": {"V1": "8 V (2 at 2.40 and 6 at 3.00 Å) and 6 Si at 2.49 Å", "V2": "2 B at 2.14 Å (68° apart), 5 Si (1 at 2.51, 2 at 2.52 and 2 at 2.65 Å) and 10 V (4 at 2.99, 4 at 3.00 and 2 at 3.07 Å)", "Si": "9 V at 2.49 to 2.65 Å and 2 Si at 2.78 Å", "B": "6 V at 2.14 Å and 2 B at 2.40 Å"}, "lowest_mixture_of_other_formulas": [{"formula": "V10Si6B", "space_group": "P-31m", "share_of_atoms": 0.787, "formation_energy_eV_per_atom": -0.67, "structure_is_from": "the Materials Project"}, {"formula": "VB", "space_group": "Cmcm", "share_of_atoms": 0.13, "formation_energy_eV_per_atom": -0.917, "structure_is_from": "the Materials Project"}, {"formula": "VSi2", "space_group": "P6_222", "share_of_atoms": 0.083, "formation_energy_eV_per_atom": -0.464, "structure_is_from": "the Materials Project"}], "energy_above_that_mixture_meV_per_atom": 1}, "structure": {"cell": {"a": 7.17, "c": 4.806}, "sites": [["V", "4d", "1/3", "2/3", 0], ["V", "6g", 0.2475, 0, 0.25], ["Si", "6g", 0.5978, 0, 0.25], ["B", "2b", 0, 0, 0]], "relaxed_in": "r²SCAN", "before_relaxation": {"source": "a calculated one from the Materials Project", "space_group": "P6_3/mcm", "cell": {"a": 7.209, "c": 4.854}, "sites": [["V", "4d", "1/3", "2/3", 0], ["V", "6g", 0.2473, 0, 0.25], ["Si", "6g", 0.5983, 0, 0.25], ["B", "2b", 0, 0, 0]]}}, "notes_on_the_results": {"notes": ["No lower state came from starting with parallel or opposed spins."]}, "run_times": {"relaxation_and_ground_state": ["The learned potential PET-OMat, first guess at the structure, which DFT may not use (18 atoms): 7 s on 4 vCPUs (Intel Xeon).", "r²SCAN single point, 16 runs: from 7 s (18 atoms, 200 k-points, light settings) to 2.7 min (36 atoms, 144 k-points, spin-polarised, light settings) on 4 vCPUs, summing to 12 min.", "r²SCAN single point, 2 runs (36 atoms, 144 k-points, spin-polarised, light settings): 3 to 4 s each on one H100 GPU.", "r²SCAN relaxation (18 atoms, 216 k-points, 7 steps): 16 s on 4 vCPUs (AMD EPYC 9R45).", "r²SCAN single point with band energies (18 atoms, 288 k-points, bands at 108 k-points): 45 s on 4 vCPUs (Intel Xeon Platinum 8259CL).", "Together these used 52 vCPU-minutes and 7 s of an H100."]}}